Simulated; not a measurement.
{"formula": "CaCoO3", "space_group": "P-1", "property": "a calculation that gave no result", "of": {"calculation": "magnetocrystalline anisotropy", "settings": {"functional": "r2SCAN", "self-consistent": false}}, "method": {"name": "magnetocrystalline anisotropy, for the crystal as relaxed in r²SCAN+U (U = 2.3 eV on Co)", "program": "dft"}, "notes": ["The remaining notes are on the crystal's structure and ground state.", "In our tests on oxides, the gap in r²SCAN with a U missed measured ones by 0.5 eV on average, and was about as often too wide as too narrow.", "r²SCAN+U can choose the wrong magnetic order, or give one to a crystal that really has none."], "structure": {"cell": {"a": 4.842, "b": 5.177, "c": 5.26, "alpha": 117.68, "beta": 102.16, "gamma": 90.53}, "sites": [["Ca", "2i", 0.2172, 0.6735, 0.3493], ["Co", "1a", 0, 0, 0], ["Co", "1d", 0.5, 0, 0], ["O", "2i", 0.1986, 0.1097, 0.7969], ["O", "2i", 0.2073, 0.6861, 0.8866], ["O", "2i", 0.3354, 0.1903, 0.3112]], "relaxed_in": "r²SCAN+U (U = 2.3 eV on Co)", "starting_structure": "a calculated one from the Alexandria database"}, "ground_state": {"method": "r²SCAN+U", "program": "dft", "energy_above_hull_meV_per_atom": 100, "magnetic_order": "antiferromagnetic"}, "notes_on_the_results": {"notes": ["The anisotropy is not settled, since the spins' response to spin–orbit coupling comes out unstable. An unstable response may be the method's fault, or the calculated collinear order may be no minimum."]}, "run_times": {"this_calculation": ["r²SCAN single point with force-theorem magnetic anisotropy, stopped by an error, 3 runs (20 atoms, 50 k-points, spin-polarised): 47 s to 1.9 min each on 16 vCPUs (AMD EPYC), summing to 3.6 min."]}}